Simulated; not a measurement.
{"material": "amorphous La₂Si₂O₇", "defect": "holes trapped by the film itself, singly and as a closed-shell pair", "method": "These results are calculated by density functional theory, in the hybrid HSE06 unless a key names another functional. The film is modelled by 6 periodic cells, with no surface, which were chosen from 8 for a low energy, a wide gap and few dangling bonds. First the learned potential PET-MAD-S 1.6 quenched them from the melt at about 70 K/ps, with springs to keep hot anions from pairing. r²SCAN then aged each by keeping whichever of over 100 local disturbances lowered it, and r²SCAN+rVV10 relaxed it to zero stress. Plain r²SCAN then relaxed its atoms once more. Each site is one cell, with the deepest trap that was found in it at each charge. A pair can lie elsewhere than a single carrier, or switch several bonds, so U needn't be one trap's. Our plane-wave PAW DFT code relaxed each charge at fixed volume and spin, first in r²SCAN (500 eV) from distorted starts and from the neighbouring charges' structures, and then in HSE06 (450 eV) from the best of those, at Γ. Spin–orbit coupling and zero-point motion are left out. Charged cells have Kumagai and Oba's correction, and vertical levels that of Gake et al., both in our own code, with the film's dielectric constants from perturbation theory in r²SCAN, at Γ in one to three of its cells.", "known_error": "In our tests, mostly on vacancies, H and main-group guests in oxides and nitrides, a site's thermodynamic level in HSE06 moved by 0.05 eV in VASP at the same structures (root mean square), by 0.2 in a cell four times as large, and by 0.2 with 60% more starts, which moved a mean of six sites by 0.1. Most hardly moved, and a few by 1 eV or more. Those starts moved HSE06's vertical levels by 0.4 eV, and formation energies in both HSE06 and r²SCAN by 0.2, apart from two sites in Si₃N₄. Where we compared them, HSE06's gaps of such cells lay from about 1.5 eV under measured ones (SiO₂ and AlN) to about 1 over (Nb₂O₅), so whether a level near an edge is in a real film's gap isn't settled.", "check_against_measurements": "In HSE06, eleven vertical levels in amorphous oxides were 0.9 eV from measured absorption, photoemission and detrapping energies (root mean square), which misses our bar of 0.6, though an absorption also has the attraction that these leave out. The error in a change was 1.2 eV, against 2.1 for predicting none. HSE06's thermodynamic levels in two silicate glasses failed against redox potentials in melts: under 80% of pairs were in order, and changes were worse than predicting none. A melt compensates each charge and these cells don't, and the errors follow the defect's charge, by about 1 eV for each unit.", "definitions": "A level is the Fermi level at which two relaxed charges are equal in energy, whatever barrier lies between them. A vertical level keeps the atoms of its first charge, and has no attraction between electron and hole. Each method's edges are its own highest filled and lowest empty levels of the same cell with nothing added. They can be tail states, and they and the film's own traps can lie on the miscoordinated atoms that a fast quench leaves. U is the level at which a charge gains an electron less that at which it loses one. A carrier counts as spread if under about half of it lies in a sphere of 15 atoms' volume. So small a cell can't hold a shallow, hydrogen-like state. A state with no unpaired electron is spin-restricted. Each method has its own state of each charge, which is the lowest that it found, except that one with a spread carrier has to be 0.7 eV lower to count. Charges that weren't tried can be lower, as the film itself can trap further carriers. A bond is any contact within 0.45 Å of the covalent radii's sum that no third atom bridges at over 80°. An atom's spin or share is that in its Voronoi cell.", "charges_tried": ["+2", "+1", "0"], "site": "3 of 6", "the_host_cells_atoms_by_number_of_bonds_in_r2scan": {"La": {"6": 5, "7": 5, "8": 8, "9": 2}, "O": {"2": 6, "3": 41, "4": 23}, "Si": {"4": 20}}, "structure_before_relaxing_made_from_the_r2scan_host": {"lattice_angstrom": [[11.81, 0.289, 0.08], [0.31, 12.136, 0.123], [0.08, 0.119, 11.095]], "positions_angstrom": {"La1": [2.9, 0.61, 9.01], "La2": [9.07, 11.28, 7.89], "La3": [2.31, 6.81, 6.13], "La4": [4.66, 9.2, 4.37], "La5": [11.25, 7.56, 8.66], "La6": [0.6, 5.82, 1.47], "La7": [6.81, 10.69, 10.8], "La8": [9.57, 10.45, 2.65], "La9": [7.9, 5.48, 3.85], "La10": [0.97, 10.53, 6.26], "La11": [8.56, 6.99, 11.6], "La12": [9.14, 1.71, 4.58], "La13": [5.06, 5.18, 8.79], "La14": [9.19, 1.2, 11.03], "La15": [0.87, 11.96, 1.95], "La16": [0.75, 3.51, 7.18], "La17": [2.43, 9.13, 9.3], "La18": [5.68, 0.38, 2.59], "La19": [8.43, 3.97, 7.58], "La20": [3.41, 3.12, 1.04], "O21": [3.61, 7.03, 4.22], "O22": [7.1, 0.71, 9.63], "O23": [8.94, 7.86, 9.38], "O24": [3.94, 8.6, 0.26], "O25": [1.64, 11.87, 4.22], "O26": [6.65, 7.6, 4.76], "O27": [5.0, 1.09, 6.69], "O28": [6.82, 0.6, 4.6], "O29": [8.92, 9.14, 4.76], "O30": [3.34, 6.92, 8.65], "O31": [2.51, 10.79, 0.04], "O32": [4.67, 9.29, 6.69], "O33": [6.91, 8.97, 8.21], "O34": [2.03, 9.01, 4.79], "O35": [6.86, 9.89, 3.4], "O36": [3.17, 5.23, 2.19], "O37": [11.98, 10.16, 3.12], "O38": [2.94, 4.69, 10.07], "O39": [4.77, 1.83, 10.42], "O40": [10.56, 5.8, 10.9], "O41": [9.24, 3.58, 9.91], "O42": [4.37, 11.6, 4.32], "O43": [10.91, 11.25, 0.69], "O44": [5.34, 5.19, 3.84], "O45": [10.7, 5.78, 3.21], "O46": [1.29, 7.5, 2.7], "O47": [10.44, 9.49, 6.88], "O48": [10.03, 0.85, 8.82], "O49": [5.5, 2.84, 2.14], "O50": [9.65, 4.89, 5.37], "O51": [5.05, 7.22, 2.17], "O52": [1.03, 3.55, 1.19], "O53": [6.73, 11.1, 6.85], "O54": [10.39, 2.67, 6.82], "O55": [5.1, 10.7, 8.98], "O56": [7.32, 4.92, 1.54], "O57": [7.09, 2.51, 0.25], "O58": [8.72, 7.52, 6.82], "O59": [2.34, 10.97, 8.01], "O60": [1.3, 5.56, 8.09], "O61": [6.45, 3.23, 8.85], "O62": [10.83, 12.27, 6.54], "O63": [1.3, 6.91, 10.31], "O64": [0.58, 4.98, 5.29], "O65": [9.18, 10.7, 10.1], "O66": [11.88, 3.7, 9.9], "O67": [11.14, 1.9, 0.81], "O68": [4.91, 10.83, 1.3], "O69": [2.7, 1.45, 5.34], "O70": [0.65, 1.19, 7.76], "O71": [4.4, 5.44, 6.44], "O72": [7.17, 6.17, 8.38], "O73": [11.66, 9.65, 9.78], "O74": [9.96, 8.83, 0.77], "O75": [7.87, 11.76, 1.43], "O76": [10.86, 7.32, 5.41], "O77": [6.65, 8.42, 11.42], "O78": [1.23, 8.38, 7.42], "O79": [2.95, 1.18, 2.58], "O80": [3.14, 2.72, 7.54], "O81": [4.57, 3.16, 5.2], "O82": [2.78, 9.71, 2.43], "O83": [7.78, 1.22, 6.79], "O84": [5.24, 6.3, 10.8], "O85": [10.06, 0.36, 3.17], "O86": [8.05, 2.83, 2.81], "O87": [6.83, 4.41, 5.77], "O88": [8.32, 7.65, 2.77], "O89": [1.84, 1.67, 10.84], "O90": [10.46, 5.19, 8.32], "Si91": [5.71, 10.0, 7.66], "Si92": [2.77, 0.45, 4.03], "Si93": [7.58, 8.55, 3.9], "Si94": [3.86, 2.16, 6.22], "Si95": [6.98, 3.34, 1.68], "Si96": [10.54, 10.11, 10.84], "Si97": [2.23, 5.96, 9.38], "Si98": [3.55, 10.04, 1.01], "Si99": [6.31, 2.08, 9.98], "Si100": [10.89, 1.29, 7.54], "Si101": [7.85, 7.6, 8.21], "Si102": [5.18, 7.51, 0.56], "Si103": [0.5, 2.51, 0.08], "Si104": [10.47, 4.58, 9.84], "Si105": [1.49, 8.96, 3.25], "Si106": [4.2, 6.11, 3.05], "Si107": [10.94, 5.74, 4.8], "Si108": [9.76, 8.39, 5.94], "Si109": [5.27, 4.61, 5.38], "Si110": [6.45, 0.54, 6.17]}}, "gap_in_hse06_ev": 5.94, "gap_in_r2scan_ev": 4.68, "levels": [{"charges": "+2/+1", "above_valence_edge_in_hse06_ev": 1.49, "below_conduction_edge_in_hse06_ev": 4.45, "above_valence_edge_in_r2scan_ev": 0.5}, {"charges": "+1/0", "above_valence_edge_in_hse06_ev": 0.95, "below_conduction_edge_in_hse06_ev": 4.99, "above_valence_edge_in_r2scan_ev": 0.24}, {"charges": "+2/0", "above_valence_edge_in_hse06_ev": 1.22, "below_conduction_edge_in_hse06_ev": 4.72, "above_valence_edge_in_r2scan_ev": 0.37}], "vertical_levels": [{"from_charge": "+1", "to_charge": "0", "above_valence_edge_in_hse06_ev": 2.77, "below_conduction_edge_in_hse06_ev": 3.17}], "u_by_charge_in_hse06_ev": {"+1": -0.54}, "states_in_hse06": [{"charge": "+2", "unpaired_electrons": 0, "carriers": "bound", "lowest_of_the_charges_tried_at_fermi_levels": "below 1.22 eV", "correction_included_in_hse06_ev": 0.42, "new_bonds_between_anions": ["O59–O78 at 1.45 Å"], "trapped_pairs": [{"what": "two holes, in a new bond", "mainly_on": [{"atom": "O59", "bonds": "O at 1.45, La at 2.32, La at 2.45 Å"}, {"atom": "O78", "bonds": "O at 1.45, La at 2.38, La at 2.42, La at 2.57 Å"}]}], "other_minima": [{"uncorrected_energy_over_this_in_hse06_ev": 0.13, "unpaired_electrons": 0}], "unpaired_electrons_tried_in_either_method": [0], "starts": {"HSE06": 2, "r²SCAN": 16}, "largest_force_ev_per_angstrom": 0.026, "relaxed_positions_of_atoms_that_moved_over_0.15_angstrom": {"La1": [3.08, 0.79, 9.06], "La10": [0.33, 10.59, 5.31], "La15": [1.04, 11.86, 1.63], "O25": [1.61, 12.03, 3.92], "O33": [6.79, 8.98, 8.35], "O34": [1.99, 8.95, 4.62], "O37": [12.07, 10.12, 3.0], "O39": [4.75, 1.94, 10.28], "O46": [1.51, 7.55, 2.31], "O48": [10.16, 0.81, 8.98], "O54": [10.55, 2.7, 7.09], "O55": [4.91, 10.77, 8.92], "O56": [7.49, 4.78, 1.73], "O58": [8.56, 7.59, 6.85], "O59": [1.5, 9.92, 7.36], "O62": [10.9, 12.38, 6.67], "O68": [4.97, 10.91, 1.14], "O70": [0.83, 1.1, 7.93], "O76": [10.76, 7.3, 5.53], "O79": [3.12, 1.24, 2.49], "O82": [2.86, 9.8, 2.32], "O85": [9.98, -0.14, 3.82], "O86": [8.17, 2.37, 2.55], "Si95": [7.07, 3.21, 1.69], "Si100": [11.06, 1.28, 7.73], "Si105": [1.6, 8.92, 3.04]}}, {"charge": "+1", "unpaired_electrons": 1, "carriers": "bound", "correction_included_in_hse06_ev": 0.12, "atoms_with_most_spin": [{"atom": "O59", "spin": 0.85, "bonds": "La at 2.46, La at 2.46, La at 2.51 Å"}, {"atom": "O70", "spin": 0.11, "bonds": "Si at 1.61, La at 2.48, La at 2.70 Å"}], "other_minima": [{"uncorrected_energy_over_this_in_hse06_ev": 0.2, "unpaired_electrons": 1}, {"uncorrected_energy_over_this_in_hse06_ev": 0.46, "unpaired_electrons": 1}], "unpaired_electrons_tried_in_either_method": [1], "starts": {"HSE06": 6, "r²SCAN": 9}, "largest_force_ev_per_angstrom": 0.019, "relaxed_positions_of_atoms_that_moved_over_0.15_angstrom": {"La1": [3.07, 0.67, 9.11], "La10": [0.82, 10.39, 6.02], "La17": [2.25, 9.09, 9.37], "O29": [8.94, 9.01, 4.64], "O46": [1.33, 7.6, 2.42], "O59": [2.32, 11.08, 7.84], "O70": [0.73, 1.02, 7.79], "O76": [10.82, 7.21, 5.53], "O82": [2.7, 9.86, 2.36], "O88": [8.22, 7.5, 2.71]}}, {"charge": "0", "unpaired_electrons": 0, "lowest_of_the_charges_tried_at_fermi_levels": "above 1.22 eV", "unpaired_electrons_tried_in_either_method": [0], "starts": {"HSE06": 2, "r²SCAN": 3}, "largest_force_ev_per_angstrom": 0.031}]}